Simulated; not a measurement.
{"formula": "ZrTiS4", "space_group": "P2/m", "property": "band gap under pressure", "method": {"name": "r²SCAN+rVV10, from cells of slightly less and more volume with the shape and atoms relaxed, at 0 K", "program": "our DFT code", "known_error": "In our tests of r²SCAN on nine mostly stiff crystals without moments, the gap's dE/d ln V was on average 1.0 eV from the measured one and its dE/dP 7 meV per GPa, though a soft crystal's error per GPa can be many times that."}, "notes": ["Its molecules, chains or layers are only weakly bound to one another, so the modulus, and any slope per GPa, is rough."], "caution": "Some of these results are doubtful; see the notes after them.", "values": {"gap_slope_with_pressure_meV_per_GPa": -143, "gap_slope_with_log_volume_eV": 4.46, "least_direct_gap_slope_with_log_volume_eV": null, "hydrostatic_bulk_modulus_GPa": 31.3}, "structure": {"cell": {"a": 6.149, "b": 3.549, "c": 5.79, "beta": 90.11}, "sites": [["Zr", "1a", 0, 0, 0], ["Ti", "1e", 0.5, 0.5, 0], ["S", "2m", 0.3467, 0, 0.2418], ["S", "2n", 0.1799, 0.5, 0.7504]], "relaxed_in": "r²SCAN+rVV10", "starting_structure": "a calculated one from the Alexandria database"}, "ground_state": {"method": "r²SCAN+rVV10", "program": "our DFT code", "energy_above_hull_meV_per_atom": 23, "band_gap_eV": 0.51, "magnetic_order": "none"}, "repeats": [{"of": "a calculation under pressure", "report": ["Where the record gives no value, any figure that this repeat has for it isn't a value either.", "This is VASP's calculation of the response to pressure, in r²SCAN+rVV10, after the crystal was relaxed again.", "Under pressure: with 2% less and more volume (steps of 0.02 in ln V), and the shape and atoms relaxed, the pressure changes by +0.71 and −0.57 GPa, which is a bulk modulus of 31.8 GPa.", "The r²SCAN+rVV10 gap changes by −93 meV when squeezed and by +85 meV when stretched, so dE/d ln V is 4.46 eV and dE/dP is −140.0 meV per GPa.", "The least direct gap changes by −94 meV when squeezed and by +76 meV when stretched. Those make no single slope. The squeezed side alone gives a dE/d ln V of 4.68 eV and the stretched side 3.80, and neither counts as a result.", "To allow for noise, this repeat takes a kink 1.5 times as large as a first run would. It may leave a strained cell's shape less fully relaxed, and doesn't refine its search for the band edges."], "run_times": {"this_calculation": ["The learned potential PET-OMat, finite-difference Hessian to precondition DFT's relaxation, 6 runs (6 atoms): 8 to 14 s each on 4 vCPUs, summing to 71 s."]}}], "notes_on_the_results": {"notes": ["With 2% less and more volume (steps of 0.02 in ln V), and the shape and atoms relaxed, the pressure changes by +0.70 and −0.56 GPa, which is a bulk modulus of 31.3 GPa. Each 1% of volume changes a by 0.13%, b by 0.13% and c by 0.74%, and the angles too.", "The r²SCAN+rVV10 gap changes by −93 meV when squeezed and by +86 meV when stretched, so dE/d ln V is 4.46 eV and dE/dP is −142.8 meV per GPa.", "The least direct gap changes by −94 meV when squeezed and by +62 meV when stretched. Those make no single slope. The squeezed side alone gives a dE/d ln V of 4.71 eV and the stretched side 3.11, and neither counts as a result.", "The remaining notes are on the crystal's structure and ground state.", "At its size, the gap in r²SCAN+rVV10 is typically 20 to 40% too narrow, by our tests, and can be under half the real one."]}, "run_times": {"this_property": ["Our DFT code, r²SCAN+rVV10 relaxation in a fixed cell, 7 runs (6 atoms, 288 k-points): from 6 s (1 step) to 13 s (4 steps) on 16 vCPUs (AMD EPYC), summing to 64 s.", "Our DFT code, r²SCAN+rVV10 single point with band energies, 3 runs (6 atoms): from 8 s (168 k-points, bands at 71 k-points) to 10 s (180 k-points, bands at 70 k-points) on 4 vCPUs (AMD EPYC), summing to 27 s.", "Together these used 19 vCPU-minutes."]}}